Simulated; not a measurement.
{"formula": "Y2Ru2Si2C", "space_group": "C2/m", "property": "orbital make-up of the electronic states", "method": {"name": "r²SCAN, with Löwdin's projections of the states", "program": "our DFT code", "known_error": "In our tests on 61 crystals, our DFT code and VASP agreed within 0.05 eV on a centre and 1 point on a share nine times in ten, but another choice of orbitals often changes a share by 10 to 60% of itself, and typically moves a centre by 0.1 eV, or by 0.3 for an early metal's d and 0.7 for a metal's p."}, "notes": ["Our DFT code projects the states on free atoms' orbitals, made orthogonal by Löwdin's method, and our own script averages over energy, so counts and shares are approximate.", "A shell's centre is the mean energy of the middle 80% of its filled states, over all its element's atoms, and its marks are the means around their 10% and 90% points. Its count includes its share of the bonds, so a formally empty shell has one too.", "Energies are from the Fermi level, and states are counted down to −12 eV, or −17 for Y 4d, Si 3p and C 2p. A shell may have gaps between its marks, so its centre is a mean and needn't be a level. Weight in a distant band can pull a mark far out, and the centre too.", "Densities of states are of both spins, and are converged to about 5%, except beside narrow peaks and in dips. Those at the Fermi level are averaged over about 0.1 eV, so beside a steep edge they take in its tail.", "The rest of the states lies in shells that aren't named, such as most elements' outer s, or in no orbital, as between the atoms. Most metals' empty p shells aren't projected on, so their neighbours' counts and shares take in part of that weight.", "The d shell of Y is wide enough to take in part of the neighbours' states, so its weight in the filled states and at the Fermi level can be too high."], "structure": {"cell": {"a": 10.899, "b": 4.033, "c": 6.868, "beta": 128.9}, "sites": [["Y", "4i", 0.4371, 0, 0.1711], ["Ru", "4i", 0.2048, 0, 0.3085], ["Si", "4i", 0.1545, 0, 0.6058], ["C", "2a", 0, 0, 0]], "relaxed_in": "r²SCAN", "starting_structure": "a calculated one, made by putting other elements into a structure from the Materials Project or the Crystallography Open Database and relaxing it with the learned potential PET-OMat"}, "values": {"filled_shells": {"Y 4d": {"electrons_per_atom": 2.1, "centre_eV": -2.77, "lower_mark_eV": null, "upper_mark_eV": -0.4}, "Ru 4d": {"electrons_per_atom": 7.3, "centre_eV": -3.32, "lower_mark_eV": -6.0, "upper_mark_eV": -1.1}, "Si 3p": {"electrons_per_atom": 2.8, "centre_eV": -3.48, "lower_mark_eV": -5.8, "upper_mark_eV": -1.3}, "C 2p": {"electrons_per_atom": 3.1, "centre_eV": -4.52, "lower_mark_eV": -5.6, "upper_mark_eV": -1.8}}, "states_at_the_fermi_level_per_eV_per_atom": 0.42, "mean_states_per_eV_per_atom_in_ranges_from_the_fermi_level": {"−1.5 to 0 eV": 0.47, "−0.3 to 0 eV": 0.43, "0 to 0.3 eV": 0.41, "0 to 1.5 eV": 0.47}, "shares_at_the_fermi_level_percent": {"Y 4d": 36, "Ru 4d": 34, "Si 3p": 17, "C 2p": 5, "the rest": 8}, "states_at_the_fermi_level_per_eV_per_atom_of_its_element": {"Y 4d": 0.53, "Ru 4d": 0.5, "Si 3p": 0.25, "C 2p": 0.14}}, "ground_state": {"method": "r²SCAN", "program": "our DFT code", "energy_above_hull_meV_per_atom": 0, "magnetic_order": "none"}, "notes_on_the_results": {"notes": ["Part of Y 4d lies far down, among the s bands, which pull its lower mark down to −8.0 eV, so that isn't given as a value.", "Within 1.5 eV of the Fermi level the density of states, per eV and atom and averaged over about 0.1 eV, is highest (0.61) at +1.45 eV. Within 1.5 eV of the Fermi level it is lowest (0.32) at +0.40 eV."]}, "run_times": {"this_property": ["Our DFT code, r²SCAN single point with density of states (7 atoms, 10×10×10 k-mesh, 19×19×19 k-mesh for the density of states): 44 s on 16 vCPUs (AMD EPYC)."]}}